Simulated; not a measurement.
{"formula": "RbNaOs2O8", "space_group": "C2/m", "property": "effective masses", "method": {"name": "r²SCAN without spin–orbit coupling or phonons, as the bare bands' conductivity masses, averaged over each edge's carriers at 300 K", "program": "The DFT code and BoltzTraP2 26.3.1"}, "notes": ["A carrier's mass is the harmonic mean over directions.", "The distance to the next band is the least at one k-point, among the states within 0.1 eV of the edge.", "Spin–orbit coupling on its heavy atoms can change the masses markedly.", "The moments are held in their order, which a real crystal may have lost at 300 K. Another order, even of nearly the same energy, can halve or double a heavy mass.", "Values are capped at 50 mₑ. A heavier mass is only rough, and the interpolation's noise can make it far too light.", "The remaining notes are on the crystal's structure and ground state.", "The magnetic orders were compared without spin–orbit coupling, which is strong on Os, and can change which is lowest.", "r²SCAN can choose the wrong magnetic order, or give one to a crystal that really has none."], "caution": "Some of these results are doubtful; see the notes after them.", "structure": {"cell": {"a": 10.446, "b": 5.928, "c": 7.674, "beta": 90.45}, "sites": [["Rb", "2a", 0, 0, 0], ["Na", "2c", 0, 0, 0.5], ["Os", "4i", 0.33, 0, 0.2329], ["O", "4i", 0.1727, 0, 0.3051], ["O", "4i", 0.3199, 0, 0.006], ["O", "8j", 0.0838, 0.2653, 0.6965]], "relaxed_in": "r²SCAN", "starting_structure": "a calculated one from the Alexandria database"}, "values": {"electron_mass_mₑ": 8.4, "electron_masses_by_direction_mₑ": {"along b": 3.8, "at 20° from [101]": 12, "at 3° from [10−1]": "over 50"}, "electron_density_of_states_mass_mₑ": 7.9, "effective_density_of_conduction_states_at_300_K_per_cm3": 5.6e+20, "distance_to_the_next_conduction_band_of_its_spin_eV": 0.02, "hole_mass_mₑ": 32, "hole_masses_by_direction_mₑ": {"along b": 11, "at 21° from [101]": "over 50", "at 4° from [10−1]": "over 50"}, "hole_density_of_states_mass_mₑ": 17, "effective_density_of_valence_states_at_300_K_per_cm3": 1.7e+21, "distance_to_the_next_valence_band_of_its_spin_eV": 0.0}, "ground_state": {"method": "r²SCAN", "program": "dft", "energy_above_hull_meV_per_atom": 47, "magnetic_order": "antiferromagnetic", "kind_of_order_is_decided_in_this_method": false}, "notes_on_the_results": {"notes": ["Electrons: 3.75 mₑ along b, 11.6 at 20° from [101] and 310 at 3° from [10−1], with a harmonic mean of 8.42. Their density-of-states mass, with all bands and valleys, is 7.90 mₑ. At the edge's own wavevector, the next band of its spin lies 0.15 eV higher. Among the states within 0.1 eV of the edge, that vertical distance falls to about 0.02 eV.", "Holes: 11.3 mₑ along b, 240 at 21° from [101] and 440 at 4° from [10−1], with a harmonic mean of 31.5. Their density-of-states mass, with all bands and valleys, is 16.6 mₑ. At the edge's own wavevector, the next band of its spin lies 0.03 eV lower. Among the states within 0.1 eV of the edge, that vertical distance falls to zero.", "The gap of these bands, 0.22 eV, is well under HSE06's, 1.54, but HSE06 can overstate the gaps of such compounds, so either may be the nearer.", "The real crystal may be a metal, without these band edges.", "The magnetic cell is twice as large as the crystal's primitive cell. That folds the bands, so the next band can be the same one, brought from another wavevector.", "The remaining notes are on the crystal's structure and ground state.", "The crystal's relaxation began in space group P-3m1 with 12 atoms in the primitive cell, and didn't keep that symmetry.", "The magnetic order is undecided, since the lowest states are too close to rank with confidence.", "Without a U, the gap in r²SCAN of a compound with moments on an open d shell can be several times too narrow."], "on_the_method": {"known_error": "We have no test on magnets or on bands as narrow as its electrons' and holes', whose masses depend strongly on the functional, and whose real carriers often hop as small polarons."}}, "run_times": {"this_property": ["r²SCAN single point with band energies, 4 runs (24 atoms, 144 k-points, spin-polarised): from 34 s (bands at 140 k-points) to 97 s (bands at 320 k-points) on 16 vCPUs, summing to 3.6 min.", "BoltzTraP2, band interpolation and Boltzmann transport (24 atoms, 12 bands, 156 irreducible k-points): 5 s on 4 vCPUs (AMD EPYC).", "Together these used 58 vCPU-minutes."]}}